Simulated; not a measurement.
{"formula": "Tl2PuSnTe4", "space_group": "P2/m", "property": "band gap", "method": {"name": "HSE06, without phonons or spin–orbit coupling", "program": "dft", "known_error": "In our tests HSE06 left no gap in two magnets that are measured to have one of about 1 eV or more."}, "notes": ["The calculation keeps the crystal's symmetry, so it could miss a gap that needs orbitals or charges to order, or atoms to pair.", "The remaining notes are on the crystal's structure and ground state.", "A partly filled 5f shell has several states in r²SCAN, and a calculation can end in one that is up to 0.1 eV per atom above the lowest, with another gap and another ranking of the magnetic orders. In our tests, r²SCAN's volumes for metals with moments on plutonium ran from 6% too small to 10% too large.", "The ground state's moments on plutonium are the spins alone, without the orbital moments that spin–orbit coupling brings. The real moments on plutonium, and their order, may be quite different, and in many such metals they vanish.", "DFT can miss strong correlation in the 5f bands of plutonium, so the real states at the Fermi level may be quite different.", "r²SCAN+rVV10 can give a metal moments that are too large, or that the real one lacks, and can choose the wrong order."], "structure": {"cell": {"a": 7.889, "b": 4.35, "c": 8.33, "beta": 107.42}, "sites": [["Tl", "1a", 0, 0, 0], ["Tl", "1e", 0.5, 0.5, 0], ["Pu", "1f", 0, 0.5, 0.5], ["Sn", "1g", 0.5, 0, 0.5], ["Te", "2m", 0.2383, 0, 0.7213], ["Te", "2n", 0.2566, 0.5, 0.2782]], "relaxed_in": "r²SCAN+rVV10", "starting_structure": "a calculated one from the Alexandria database"}, "values": {"band_gap_eV": 0.0}, "ground_state": {"method": "r²SCAN+rVV10", "program": "dft", "energy_above_hull_meV_per_atom": 30, "band_gap_eV": 0.0, "band_gap_with_spin_orbit_eV": 0.0, "magnetic_order": "antiferromagnetic"}, "run_times": {"this_property": ["HSE06 single point with band energies, 2 runs (16 atoms, 30 k-points, bands at 10 k-points, spin-polarised): 36 to 61 min each on 32 vCPUs (Intel Xeon).", "PBEsol+U single point, 3 runs (16 atoms, 6 k-points, spin-polarised): 14 s to 8.3 min each on 4 vCPUs (Intel Xeon), summing to 9.1 min.", "PBEsol+U search for the lowest filling of the orbitals (16 atoms, 6 k-points, spin-polarised, light settings): 5.8 min on 4 vCPUs (Intel Xeon).", "Together these used 53 vCPU-hours."]}}